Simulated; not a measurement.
{"title": "A matched pair for the selective deposition of Ru: Ru(EtCp)₂, with no inhibitor, on H-covered Ru and on SiOCH", "precursor": "Ru(EtCp)₂ [bis(ethylcyclopentadienyl)ruthenium]", "co-reactant": "H₂ [hydrogen]", "series": ["Selective deposition: Ru(EtCp)₂ [bis(ethylcyclopentadienyl)ruthenium], with no inhibitor, on two surfaces. The first is each member in turn, and the second is methylated amorphous SiO₂ (a model of SiOCH), with 2.8 Si–CH₃ and 1.4 OH per nm²"], "method": "Plane-wave PAW DFT, on periodic slabs. Learned potentials quenched any glass and proposed the poses and paths, and r²SCAN+rVV10 refined the lowest, so it gives the structures, bond lengths and charges. The other functionals' energies are single points on those structures, with hybrids only where the slab has a gap. A lower pose or path may exist, and only a few sorts of first reaction were searched.", "known_errors": "Such calculations failed our test of whether they predict a measured selectivity. A kinetic rule, which we fixed beforehand, turned their energies into a call of growth on one surface, on the other, or with no selectivity. It was right for 22 of 50 published cases (44%), where always saying “no selectivity” is right for 25. Of the 25 selective cases it got 6 and had 3 backwards, and it called 9 of the other 25 selective. Where all the functionals agreed it was right for 19 of 38. On 24 further cases it got 11, as does that same guess. This tests the slabs, the energies and that rule together, and says nothing of any one energy's accuracy. The simpler comparisons of rates that are given here weren't tested themselves, and neither they nor the methods' agreement should be read as a forecast of whether or where a film grows. Each surface is one small, ideal patch, which is taken to stay as it is. A rate is that of the most reactive site that was found, however scarce, so a face with few such sites can seem as reactive as one with many. Steps, grain boundaries, dirt, later reactions, the precursor's decomposition in the gas and the growth of nuclei are left out, so a ratio of first steps' rates isn't a film's selectivity. This method's transition states missed our check against measurements: r²SCAN+rVV10 put 18 of 19, mostly of small molecules on silicon and metals, lower against the gas than experiments do, and was off by 0.38 eV on average (76% of their mean size, or 3.7 decades in a rate at 250 °C), and rev-vdW-DF2 by 0.30 eV (59%). A second check judged r²SCAN+rVV10's mean errors by pass marks that we fixed beforehand. Its measurements are mostly of small molecules, and its desorptions mostly of weakly bound ones, near 200 K. The 55 free-energy barriers to desorption from metals were 22% off, mostly too high, which passes, but is no better than guessing one value for all (rev-vdW-DF2 was 30% off, mostly too low, and misses). Without Au and Ag r²SCAN+rVV10's error is 32%, which would miss. The 31 on bare oxides and graphite were 18% off, which passes (rev-vdW-DF2 was 29% off, and misses). The 20 prefactors of desorption were 1.5 decades off, mostly too high, which only just passes, but is no better than guessing one value for all. The 16 free-energy barriers to a first reaction on metals were 26% off, mostly too low, which misses (rev-vdW-DF2 was 26% off, mostly too low, and misses). The 14 free-energy barriers to a layer's decomposition on metals were 51% off, mostly too high, which misses, and is no better than guessing one value for all (rev-vdW-DF2 was 50% off, and misses). The worst was four times too high, in a perfect layer that left its fragments no free site, and 3 more layers gave no value. The 10 chances that a precursor reacts at a collision were 4.2 decades off, too high in 8, which misses, and is no better than guessing one value for all (rev-vdW-DF2 was 4.0 decades off, too high in 8, and misses). About half of those references are our estimates from the dose that saturates a face, whereas the calculation is for its best site. The 12 chances that H₂ or CH₄ reacts at a collision with a metal were 1.6 decades off, too high in 12, which passes (rev-vdW-DF2 was 1.0 decades off, too high in 10, and passes). The 43 full layers' densities were 27% off, which misses. On metals the outcome was right for 42 of 43 molecules that react on heating, and 18 of 27 that leave whole, which misses. Another 5 of its slowest cases hadn't ended. No rate was checked for a precursor of Mo, Ru or Hf, on a native oxide, or for any precursor on a layer. The SiOCH slab may not be in its lowest form. ", "definitions": "Energies are electronic ones, in eV, with no zero-point term. A binding energy, a top and a reaction energy count from the surface and the molecule apart, and are negative where they lie lower. A reaction's top is its highest saddle, or what stands in for one, and its products may lie higher still. Its barrier is that top above the whole molecule's bound state, as it's given. No barrier was searched between that state and the gas or a path's start, so the desorption barrier is taken as the binding's size. A reaction's values are those of the site where its path was followed, and its product may lie lower at another. A table of the fastest reaction's rates takes each method's own fastest at each temperature. A star marks what is bound to the surface, and ·H a molecule or ligand that has taken up a hydrogen.", "rates": {"about": "Rates are by transition-state theory, from each named method's energies on r²SCAN+rVV10's structures, with a value for each temperature. The spread is the range of the methods' logarithms. rev-vdW-DF2 and optB88-vdW are close kin, so their agreement shows little. Gases are ideal, with their translation, rigid rotation, symmetry number and spin. Calculated vibrations are r²SCAN+rVV10's harmonic ones, of the whole molecule and of the surface's light atoms that it engages. A small imaginary one counts as real, and any under 50 cm⁻¹ is raised to that. Estimated vibrations come from a rule of ours, which turns a gas's rigid motions into soft vibrations and is fitted to calculated ones, so their prefactors are only typical ones. On 919 calculated states, most of them outside that fit, it misses the free energy's thermal part by 12% on average (about 13-fold in a rate at 280 °C), and by far more with bulky ligands, so it's shifted to match a like calculated state where there is one. Every site is taken to cover 0.2 nm², to match the calculated one, to ignore its neighbours and to trap each molecule that strikes it while it's empty. Desorption follows from that by detailed balance. “At once” marks a constant over kT/h, about 10¹³ s⁻¹, where this theory fails and no spread is given. A reaction's rate is how fast an unreacted site is converted for good, if that were its only reaction. A product can fall back until its by-product leaves, or until a further step uses it up, which is assumed to take a second. Only the time that a site spends unreacted is counted, so a rate can exceed that step's. An H atom that splits off an arriving molecule on a metal is assumed not to return. The rate includes the wait for a molecule, so it can't exceed the collisions, and methods that all reach that limit may still differ on the barrier. Tunnelling, other conformers and a weakly bound molecule's free gliding are left out, so the spread isn't the whole error. These are single steps on an ideal face, and not rates of growth.", "celsius": [150, 250, 350], "pressures_Pa": {"precursor": 10, "co-reactant": 100}}, "surfaces": {"H-covered Ru": {"is": "Ru(0001), with a full layer of H in fcc hollows", "work_function_eV": {"r²SCAN+rVV10": 5.07}}, "SiOCH": {"is": "methylated amorphous SiO₂ (a model of SiOCH), with 2.8 Si–CH₃ and 1.4 OH per nm²", "note": "This is one patch of 1.5 nm² of one glass, whose sites differ from each other and from other patches'. It has strained small rings, and hollows about 5 Å deep. Its methyls are all on top, where a real low-k film also has them inside, and often pores.", "slab's_band_edges_from_the_vacuum_eV": {"r²SCAN+rVV10": {"highest_filled": -7.73, "lowest_empty": -1.43}, "HSE06-D3(BJ)": {"highest_filled": -8.57, "lowest_empty": -1.24}}}}, "precursor_on_the_clean_surfaces": {"H-covered Ru": {"cell": "1.01 nm², 80 atoms before the gas, 3×3 k-points and 510 eV", "doubts": ["A ligand's leaving with one of the face's H wasn't among the sorts that were searched, and its top might be lower."], "whole_molecule": {"held_by": "no bond or hydrogen bond, going by distances", "shortest_distances_Å": {"its H to the face's Ru": 2.82}, "bader_charge_of_the_bound_molecule_e": 0.06, "binding_energy_eV": {"r²SCAN+rVV10": -0.95, "rev-vdW-DF2": -0.84, "optB88-vdW": -1.09, "spread": "0.25 eV (26%)"}, "vibrations": "calculated", "desorption": {"log10_prefactor_per_second_at_250_C": 16.9, "log10_rate_constant_per_second": {"r²SCAN+rVV10": [6.6, 8.6, 9.9], "rev-vdW-DF2": [8.0, 9.7, 10.8], "optB88-vdW": [4.9, 7.2, 8.8], "spread": [3.1, 2.5, 2.0]}}}, "fastest_reaction_by_r²SCAN+rVV10_at_250_C": {"equation": "Ru(EtCp)₂ → C₁₄H₁₇Ru* + H*, by C–H scission", "doubts": ["Some of these results are doubtful; see the notes after them."], "sort": "scission of one of its C–H bonds", "bader_charge_of_the_gas's_atoms_at_its_end_e": -0.24, "barrier_eV": {"r²SCAN+rVV10": 1.69, "rev-vdW-DF2": 1.72}, "top_eV": {"r²SCAN+rVV10": 0.74, "rev-vdW-DF2": 0.88, "optB88-vdW": 0.74, "spread": "0.14 eV (19%)"}, "reaction_energy_eV": {"r²SCAN+rVV10": 0.66, "rev-vdW-DF2": 0.82, "optB88-vdW": 0.69, "spread": "0.16 eV (24%)"}, "vibrations": "calculated", "log10_prefactor_per_second_at_250_C": 12.1, "notes_on_the_results": {"doubts": ["By r²SCAN+rVV10 at 250 °C its H could return within a second, so its rate holds only if that H is carried off."]}}, "log10_rate_of_the_fastest_reaction_per_site_per_second": {"r²SCAN+rVV10": [-9.1, -7.6, -6.5], "rev-vdW-DF2": [-10.9, -9.0, -7.7], "optB88-vdW": [-9.3, -7.7, -6.7], "spread": [1.8, 1.4, 1.2]}, "other_reactions": [{"equation": "Ru(EtCp)₂ → Ru(EtCp)* + EtCp*", "doubts": ["Some of these results are doubtful; see the notes after them."], "r²SCAN+rVV10": {"top_eV": 1.11, "reaction_energy_eV": -0.07}, "notes_on_the_results": {"doubts": ["At 250 °C its product mostly falls back.", "Its saddle is very loose, or another motion's.", "On its path the molecule comes near its periodic image, so the values include that contact."]}}]}, "SiOCH": {"cell": "1.45 nm², 109 atoms before the gas, 1×1 k-points and 540 eV", "whole_molecule": {"held_by": "no bond or hydrogen bond, going by distances", "shortest_distances_Å": {"its C to the face's H": 2.1}, "bader_charge_of_the_bound_molecule_e": 0.03, "binding_energy_eV": {"r²SCAN+rVV10": -0.84, "rev-vdW-DF2": -0.77, "optB88-vdW": -1.1, "HSE06-D3(BJ)": -0.97, "ωB97M-V": -0.9, "spread": "0.33 eV (39%)"}, "vibrations": "calculated", "desorption": {"log10_prefactor_per_second_at_250_C": 17.3, "log10_rate_constant_per_second": {"r²SCAN+rVV10": [8.6, 10.3, 11.4], "rev-vdW-DF2": [9.3, 10.9, 11.9], "optB88-vdW": [5.5, 7.8, 9.3], "HSE06-D3(BJ)": [7.0, 9.0, 10.3], "ωB97M-V": [7.8, 9.6, 10.8], "spread": [3.8, 3.1, 2.6]}}}, "fastest_reaction_by_r²SCAN+rVV10_at_250_C": {"equation": "O–H* + Ru(EtCp)₂ → O–Ru(EtCp)* + EtCpH", "doubts": ["Some of these results are doubtful; see the notes after them."], "sort": "exchange of its EtCp with the face's O–H", "lengths_at_its_top_Å": {"O–H, parting": 1.24, "H–C, forming": 1.35, "Ru–O, forming": 2.17}, "barrier_eV": {"r²SCAN+rVV10": 2.02, "rev-vdW-DF2": 1.98, "optB88-vdW": 1.91, "HSE06-D3(BJ)": 2.21, "ωB97M-V": 2.35, "spread": "0.44 eV (22%)"}, "top_eV": {"r²SCAN+rVV10": 1.18, "rev-vdW-DF2": 1.2, "optB88-vdW": 0.81, "HSE06-D3(BJ)": 1.24, "ωB97M-V": 1.44, "spread": "0.63 eV (53%)"}, "reaction_energy_with_the_by_product_in_the_gas_eV": {"r²SCAN+rVV10": 1.98, "rev-vdW-DF2": 1.89, "optB88-vdW": 1.57, "HSE06-D3(BJ)": 1.96, "ωB97M-V": 2.02, "spread": "0.45 eV (23%)"}, "desorption_barrier_of_the_by_product_eV": {"r²SCAN+rVV10": 1.73, "rev-vdW-DF2": 1.62, "optB88-vdW": 1.71, "HSE06-D3(BJ)": 1.57, "ωB97M-V": 1.57, "spread": "0.16 eV (9%)"}, "vibrations": "calculated", "log10_prefactor_per_second_at_250_C": 12.2, "notes_on_the_results": {"doubts": ["A stretch of its way has no located saddle, and a higher one may lie there."]}}, "log10_rate_of_the_fastest_reaction_per_site_per_second": {"r²SCAN+rVV10": [-18.6, -14.5, -11.5], "rev-vdW-DF2": [-17.8, -13.6, -10.9], "optB88-vdW": [-13.9, -10.6, -8.3], "HSE06-D3(BJ)": [-18.7, -14.3, -11.4], "ωB97M-V": [-19.5, -15.1, -12.5], "spread": [5.6, 4.5, 4.2]}}}, "co_reactant_on_the_clean_surface": {"H-covered Ru": {"cell": "1.01 nm², 80 atoms before the gas, 3×3 k-points and 510 eV", "whole_molecule": {"held_by": "no bond or hydrogen bond, going by distances", "shortest_distances_Å": {"its H to the face's Ru": 3.38}, "bader_charge_of_the_bound_molecule_e": -0.01, "binding_energy_eV": {"r²SCAN+rVV10": -0.04, "rev-vdW-DF2": -0.04, "optB88-vdW": -0.06, "spread": "0.02 eV"}, "vibrations": "calculated", "desorption": {"log10_prefactor_per_second_at_250_C": 11.2, "log10_rate_constant_per_second": {"r²SCAN+rVV10": [11.7, 11.7, 11.6], "rev-vdW-DF2": [11.7, 11.7, 11.6], "optB88-vdW": [11.6, 11.5, 11.5], "spread": [0.1, 0.2, 0.1]}}}, "fastest_reaction_by_r²SCAN+rVV10_at_250_C": {"equation": "H₂ → H* + H*", "doubts": ["Some of these results are doubtful; see the notes after them."], "sort": "scission of its H–H bond", "lengths_at_its_top_Å": {"H–H, parting": 1.41}, "bader_charge_of_the_gas's_atoms_at_its_end_e": -0.11, "barrier_eV": {"r²SCAN+rVV10": 0.73, "rev-vdW-DF2": 0.85, "optB88-vdW": 1.01, "spread": "0.28 eV (38%)"}, "top_eV": {"r²SCAN+rVV10": 0.69, "rev-vdW-DF2": 0.8, "optB88-vdW": 0.95, "spread": "0.26 eV (38%)"}, "reaction_energy_eV": {"r²SCAN+rVV10": 0.49, "rev-vdW-DF2": 0.62, "optB88-vdW": 0.72, "spread": "0.23 eV (47%)"}, "vibrations": "calculated", "log10_prefactor_per_second_at_250_C": 9.1, "notes_on_the_results": {"doubts": ["By r²SCAN+rVV10 at 250 °C its H could return within a second, so its rate holds only if that H is carried off.", "Its reaction energy is that of a lower form of the product, to which no way was calculated."]}}, "log10_rate_of_the_fastest_reaction_per_site_per_second": {"r²SCAN+rVV10": [-4.2, -2.7, -1.7], "rev-vdW-DF2": [-5.6, -3.8, -2.6], "optB88-vdW": [-7.4, -5.2, -3.8], "spread": [3.2, 2.5, 2.1]}}}, "co_reactant_on_what_the_precursor_leaves_at_250_C": {"SiOCH": {"the_fragment": "It's the product of O–H* + Ru(EtCp)₂ → O–Ru(EtCp)* + EtCpH. The fragment is taken as given. By r²SCAN+rVV10 at 250 °C and 10 Pa it forms at 10^-14.5 s⁻¹ for each site. That first reaction has doubts of its own. An atom that is called the face's may be the fragment's.", "cell": "1.45 nm², 125 atoms before the gas, 1×1 k-points and 540 eV", "whole_molecule": {"held_by": "2 bonds between its H and the face's Ru", "shortest_distances_Å": {"its H to the face's Ru": 1.72}, "its_most_stretched_bond": "H–H, by 15%", "bader_charge_of_the_bound_molecule_e": -0.03, "binding_energy_eV": {"r²SCAN+rVV10": -0.53, "rev-vdW-DF2": -0.43, "optB88-vdW": -0.41, "HSE06-D3(BJ)": -0.53, "ωB97M-V": -0.49, "spread": "0.12 eV (23%)"}, "vibrations": "calculated", "desorption": {"log10_prefactor_per_second_at_250_C": 15.3, "log10_rate_constant_per_second": {"r²SCAN+rVV10": [10.1, 11.1, 11.8], "rev-vdW-DF2": [11.3, 12.1, 12.6], "optB88-vdW": [11.5, 12.2, 12.7], "HSE06-D3(BJ)": [10.1, 11.1, 11.8], "ωB97M-V": [10.6, 11.5, 12.1], "spread": [1.4, 1.1, 0.9]}}}, "fastest_reaction_by_r²SCAN+rVV10_at_250_C": {"equation": "Ru(EtCp)* + H₂ → RuH* + EtCpH", "doubts": ["Some of these results are doubtful; see the notes after them."], "sort": "transfer of its hydrogen to the fragment's EtCp", "lengths_at_its_top_Å": {"H–H, parting": 2.02, "H–C, forming": 1.5, "Ru–H, forming": 1.54}, "reaction_energy_with_the_by_product_in_the_gas_eV": {"r²SCAN+rVV10": 3.14, "rev-vdW-DF2": 3.48, "optB88-vdW": 3.49, "HSE06-D3(BJ)": 3.05, "ωB97M-V": 3.08, "spread": "0.44 eV (14%)"}, "the_same_with_the_product_settled_to_a_lower_form_which_the_rates_do_not_use_eV": {"r²SCAN+rVV10": 3.03, "rev-vdW-DF2": 3.35, "optB88-vdW": 3.36, "HSE06-D3(BJ)": 2.93, "ωB97M-V": 2.91, "spread": "0.45 eV (15%)"}, "desorption_barrier_of_the_by_product_eV": {"r²SCAN+rVV10": 3.23, "rev-vdW-DF2": 3.51, "optB88-vdW": 3.51, "HSE06-D3(BJ)": 3.06, "ωB97M-V": 2.91, "spread": "0.60 eV (19%)"}, "vibrations": "calculated", "log10_prefactor_per_second_at_250_C": 13.3, "notes_on_the_results": {"doubts": ["By r²SCAN+rVV10 at 250 °C its product mostly falls back, so its rate rests on the assumed further step, and would be higher if that is quicker.", "Another proposed path, which might be lower, came to nothing in DFT.", "The total spin changes on its way, and that crossing wasn't calculated."]}}, "other_reactions": [{"equation": "Ru(EtCp)* + H₂ → RuH(EtCp)* + H*, with that H on an atom that held the fragment", "doubts": ["Some of these results are doubtful; see the notes after them."], "r²SCAN+rVV10": {"reaction_energy_eV": 0.22}, "notes_on_the_results": {"doubts": ["At 250 °C its product mostly falls back.", "Its reaction energy is that of a lower form of the product, to which no way was calculated."]}}]}}, "comparison": {"about": "These are calculated steps on ideal slabs, and no forecast of whether or where a film grows, even where the methods agree. A rule that we built on such steps called 22 of 50 published cases of selective deposition rightly (44%), where always saying “no selectivity” gets 25. What follows comes from the same states as the rates above. The precursor's uptake is how often an empty site gains it for at least a second. Where the bound molecule stays that long, every collision is assumed to count, less any that a calculated saddle before that state turns back. Otherwise it's the collisions times the chance of its likeliest reaction that leaves its central atom there. It has a range where a product can fall back or carry that atom off, or where the whole molecule, if it ignored its neighbours, would fill most sites but leaves within a second, as the further step that uses that state up takes a second or no time. Where r²SCAN+rVV10 has a by-product leave within that second, its calculated exit is the further step, and gives no range.", "log10_of_the_precursor's_uptake_on_H-covered Ru_over_that_on_SiOCH": {"r²SCAN+rVV10": ["5.6 to 9.5", 6.9, 5.0], "rev-vdW-DF2": ["4.0 to 7.0", 4.6, 3.2], "optB88-vdW": ["0.9 to 4.6", 2.8, 1.6], "spread": [4.9, 4.1, 3.4]}, "at_250_C": "By r²SCAN+rVV10, on H-covered Ru the precursor is taken up by reacting (Ru(EtCp)₂ → C₁₄H₁₇Ru* + H*, by C–H scission), at about 10^-8 s⁻¹. On H-covered Ru that holds only if the H that it loses doesn't return, which is unlikely unless it reacts further, as the step is uphill in free energy even with that H gone as H₂. On H-covered Ru every H is taken to stay, but some may leave as H₂ at this temperature, and the uptake at the freed atoms, which is left out, could be far faster and so overturn any lead of the other face's. On SiOCH the precursor is taken up by reacting (O–H* + Ru(EtCp)₂ → O–Ru(EtCp)* + EtCpH), at under 10^-10 s⁻¹. On SiOCH part of that reaction's way has no calculated top, so the rate may be too high. Its calculated uptake is at least tenfold faster on H-covered Ru by all 3 methods. It's under 10^-4 s⁻¹ on both by all 3 methods."}, "run_times": {"about": "Measured hours of all the calculations that this pair draws on, most of which other records share. A card is a GPU.", "programs": ["dft", "dft", "PET-MAD-S 1.6.0", "dft-python", "simple-dftd3 1.7"], "r²SCAN+rVV10": {"core_hours": 762.8, "card_hours": 0.04}, "rev-vdW-DF2": {"core_hours": 36.13}, "optB88-vdW": {"core_hours": 38.64}, "HSE06-D3(BJ)": {"core_hours": 10.07, "card_hours": 0.12}, "ωB97M-V": {"core_hours": 32.08, "card_hours": 0.28}, "searches, and other runs": {"core_hours": 189.86, "card_hours": 0.1}}}